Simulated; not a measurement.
{"formula": "C2H7N5O4", "space_group": "P2_1/c", "property": "spin–orbit splittings at the band edges", "method": {"name": "r²SCAN with spin–orbit coupling", "program": "dft", "known_error": "In our tests on 11 semiconductors with no atom heavier than tellurium, r²SCAN's split-off energies were typically 5% under the measured ones (in Carrier and Wei, arXiv:cond-mat/0403409), while its gaps are usually too narrow, and its spin splittings have had only one test against measurement (Sakano et al., arXiv:1205.3005)."}, "notes": ["The bands, and so the gap, were made self-consistent with spin–orbit coupling, with no atom moved.", "The crystal has an inversion, which with time reversal keeps every level twofold, so no band's spins are split.", "Coordinates of k are in the reciprocal axes of the conventional cell.", "The remaining notes are on the crystal's structure and ground state.", "In a crystal of molecules, the gap in r²SCAN+rVV10 was typically 35 to 45% narrower than by G₀W₀ in our tests."], "values": {"r²SCAN_gap_without_the_coupling_eV": 2.71, "r²SCAN_gap_with_the_coupling_eV": 2.71, "valence_top_at": "near k = (0.06, 0, 0.11)", "conduction_bottom_at": "zone-boundary point k = (0.5, 0, −0.5)", "valence_spin_splitting_meV": 0, "valence_spin_splitting_coefficient_α_eV_Å": 0, "conduction_spin_splitting_meV": 0, "conduction_spin_splitting_coefficient_α_eV_Å": 0}, "structure": {"cell": {"a": 3.397, "b": 17.121, "c": 10.598, "beta": 91.15}, "sites": [["C", "4e", 0.0202, 0.196, 0.0187], ["C", "4e", 0.3423, 0.0028, 0.6501], ["H", "4e", 0.0667, 0.5842, 0.5374], ["H", "4e", 0.1522, 0.199, 0.6023], ["H", "4e", 0.1988, 0.7155, 0.0881], ["H", "4e", 0.1858, 0.0949, 0.1073], ["H", "4e", 0.2571, 0.6903, 0.6518], ["H", "4e", 0.1875, 0.0337, 0.5759], ["H", "4e", 0.2724, 0.2191, 0.1897], ["O", "4e", 0.2062, 0.6066, 0.0451], ["O", "4e", 0.3222, 0.5176, 0.6607], ["O", "4e", 0.4356, 0.1188, 0.7393], ["O", "4e", 0.4753, 0.1185, 0.2752], ["N", "4e", 0.0581, 0.1192, 0.0295], ["N", "4e", 0.1307, 0.7267, 0.587], ["N", "4e", 0.1353, 0.2426, 0.1135], ["N", "4e", 0.3632, 0.5766, 0.1428], ["N", "4e", 0.5074, 0.5463, 0.7524]], "relaxed_in": "r²SCAN+rVV10", "starting_structure": "a measured one from the Crystallography Open Database"}, "ground_state": {"method": "r²SCAN+rVV10", "program": "dft", "energy_above_hull_meV_per_atom": 412, "magnetic_order": "none"}, "notes_on_the_results": {"notes": ["Without the coupling, neither edge is a threefold level that lies clear of the other bands, so no split-off energy is given."]}, "run_times": {"this_property": ["r²SCAN single point, 2 runs (72 atoms): 17 s (16 k-points) and 23 s (72 k-points) on 16 vCPUs (Intel Xeon).", "r²SCAN single point with band energies, 2 runs (72 atoms, 16 k-points): 27 s (bands at 35 k-points) and 38 s (bands at 55 k-points) on 16 vCPUs (Intel Xeon).", "r²SCAN+SOC single point with band energies (72 atoms, 16 k-points, with a search for the band edges over many further k-points): 52 s on 16 vCPUs (Intel Xeon).", "Together these used 42 vCPU-minutes."]}}